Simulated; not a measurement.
{"property": "core-level binding energies and their shifts (XPS)", "surface": "α-cristobalite SiO₂(101) with 4.9 single silanols per nm²", "species": "What this step leaves on the surface.", "step": "Ligand's removal by a hydrogen atom, on α-cristobalite SiO₂(101) with 4.9 single silanols per nm²: first HfCp(NMe₂)₃ binds at O–H and loses NMe₂ as HNMe₂; and in this step an H atom takes the grafted group's NMe₂, as HNMe₂", "equation": "O–Hf(C₅H₅)(NMe₂)₂* + H → O–Hf(C₅H₅)(NMe₂)* + HNMe₂", "notation": "A star marks what is bound to the surface. The atoms before a grafted atom count the surface's hydrogens that its ligands have taken, and it may be bonded to more. Cp is cyclopentadienyl and NMe₂ is dimethylamido.", "molecules": ["HfCp(NMe₂)₃, (cyclopentadienyl)tris(dimethylamido)hafnium", "H, hydrogen atom", "HNMe₂, dimethylamine"], "structure_from": "r²SCAN+rVV10 in our DFT code relaxed it, after a search with a learned potential. In that functional the step's energy is -0.23 eV, where a negative one is downhill. That doesn't show that the step occurs, and the product may have lower forms.", "series": ["Core levels after a step on α-cristobalite SiO₂(101) with 4.9 single silanols per nm²: first M(C₅H₅)(NMe₂)₃ binds at O–H and loses NMe₂ as HNMe₂; and in this step an H atom takes the grafted group's NMe₂, as HNMe₂, changing the central atom M", "Core levels after a step on α-cristobalite SiO₂(101) with 4.9 single silanols per nm²: first a precursor of Hf binds at O–H and loses NMe₂ as HNMe₂; and in this step an H atom takes the grafted group's NMe₂, as HNMe₂, changing the rest of the precursor"], "slab": "The slab was cut from the bulk crystal, with two sheets of tetrahedra. Its lowest layers are held at the bulk's places, and their cut bonds are capped with H. Its top was annealed with the learned potential PET-MAD-S 1.6, and r²SCAN+rVV10 then chose among several forms. Here its cell has 64 O, 32 Si, 26 H, Hf, 7 C and N in all, on 1.63 nm², which makes 0.61 of the added species per nm².", "definition": "A binding energy is the energy that takes one electron out of that atom's core shell, with the other electrons relaxed and the nuclei held, as in the main line of an X-ray photoelectron spectrum (XPS). It counts from the clean face's vacuum level, with the substrate's own lines held where they are on the clean face, as spectra are aligned in practice. A measured spectrum counts from the sample's Fermi level, and so lies several eV lower, so it's the distances between the lines here, the substrate's included, that compare with one. A shift is this line less the other, so that a positive one is a higher binding energy. Its initial-state part is the change in the depth of the shell's Kohn–Sham level without a hole, and its final-state part is the rest, which is negative where the hole is better screened. Satellites, multiplets and vibrations are left out.", "method": "Plane-wave PAW DFT in VASP 6.6.1, in r²SCAN, HSE06 and PBEsol, all on that one structure, with a cutoff of 450 eV, real-space projectors, Gaussian smearing of 0.05 eV, the Γ point, and the Coulomb kernel cut off across the vacuum. The PAW files are O, Si_GW, H, Hf_sv_GW, C and N_GW. Each energy is the difference of two self-consistent total energies, with and without the hole (ΔSCF). The hole is spherical and has no spin, and the rest of the core is frozen. The runs are spin-polarised, with the total moment held at 1 μB. The electron leaves the slab. Our own classical correction turns the thin slab, with a hole in every cell, into a thick solid with one hole. It treats the hole as a charge in a layered dielectric (after Komsa and Pasquarello, Phys. Rev. Lett. 110, 095505, 2013), whose permittivity is the slab's own answer to a field in r²SCAN. With a hole the bands' fillings are held, with few or no empty bands, so VASP's warnings of too few bands and of their order are expected. The energy is minimised until a step gains under 3 meV, or for at most 21 steps (twice, if those still gain over 30), in PBEsol from the ground state's orbitals, and then in each other functional from the last one's. That aims at the state which grows out of the ground state, though where the hole pulls an empty level down, electrons can drift into it. Charges are Bader's, from critic2, and count the hole's own. They're only a rough guide to a shift, since a hole makes its atom's basin swell, and the border between two atoms of one element moves easily. So a species' gain of Bader electrons overstates what the hole draws from the slab, most of all where its atom is bonded to the surface. A bond here is a distance within about 0.4 Å of the sum of two covalent radii.", "scale": "The calculation gives only differences, so each functional is made to match one measured line of each element, which no shift depends on: Hf 4f7/2 at 14.2 eV from the Fermi level in hafnium (as given by the X-Ray Data Booklet), with HSE06 made to match r²SCAN on HfCl4 gas instead; N 1s at 405.52 eV in NH3 gas (as given by Jana and Herbert, 2023); C 1s at 290.84 eV in CH4 gas (as given by Wang and Chong, 2025); O 1s at 539.9 eV in H2O gas (as given by Ozaki et al., 2016); Si 2p3/2 at 107.1 eV in SiH4 gas (our estimate from the 107.3 eV that Ozaki et al., 2016 give for Si 2p, which we take for the doublet's centre). ", "known_errors": "Our lab check was on OH, water and small molecules on oxides, half of them on TiO₂. r²SCAN missed 14 measured shifts between two lines of one element in one sample by 0.30 eV on average, or 11% of their mean size (HSE06 by 0.31 eV and PBEsol by 0.29 eV), and by 1.1 at most, and had the right sign in 14 of the 14 of 0.2 eV or more. It missed 4 distances between lines of unlike elements by 0.34 eV on average, or 0.16% (HSE06 by 0.26 eV and PBEsol by 0.53 eV), and by 0.5 at most. That met our own marks. It had no case like this one, with such a species on this sort of substrate, so these values' errors may be larger. A transition metal's own line in a compound is less sure: r²SCAN missed 6 measured shifts of Ti, Cr, Fe and Co between gases by 0.45 eV on average, or 18% (HSE06 by 0.30 eV). The scale of Hf is set in a metallic crystal, and carries over to other materials less well. On such scales r²SCAN's binding energies of gases were off from measurements by -0.1 to +0.1 eV for Sn, -1.2 to -0.3 eV for Ti, -1.1 to -0.3 eV for Cr, +0.3 to +0.4 eV for Fe and +0.2 to +0.9 eV for Co (at most 0.3%), and no other element was tested. A distance between such a line and another element's has that error too, and shifts between like compounds should be surer. On the molecules by which we chose the PAW files, r²SCAN's shifts differed on average from those of all-electron PySCF, whose whole core relaxes, by 0.04 eV for Hf (2%; 3 molecules; 0.25 eV in the final-state part alone), 0.04 eV for N (1%; 8 molecules; 0.02 eV in the final-state part alone), 0.05 eV for C (1%; 10 molecules; 0.03 eV in the final-state part alone), 0.03 eV for O (2%; 8 molecules; 0.05 eV in the final-state part alone) and 0.18 eV for Si (7%; 6 molecules; 0.11 eV in the final-state part alone). In tests on a few insulators and semiconductors, a line moved by 0.03 eV on average and 0.16 at most with the holes twice as far apart, at the same coverage (21 holes, in PBEsol); by 0.03 eV on average and 0.10 at most with a thicker slab (9 holes, in PBEsol); by 0.01 eV on average and 0.08 at most with a finer k-mesh (15 holes, in PBEsol); by 0.03 eV on average and 0.13 at most with a cutoff of 600 eV and exact projectors (9 holes, in r²SCAN). Between our thin slabs of one compound, the distance of the substrate's own lines from each other varies by up to about 0.4 eV (0.7 in SrTiO₃). No shift of a surface species from a free molecule was checked against measurements, and such a one also has the error of the face's vacuum level. The lines are for this coverage, and include the field of the species in the other cells. In three PBEsol tests outside metals, a quarter of the coverage moved a line by 0.14 to 0.37 eV, or 14 to 27% of the species' change to the vacuum level. A line also depends on its structure: bonds 0.02 Å shorter moved one molecule's Hf 4f by 0.22 eV.", "doubts_on_the_structure": ["Each line's atom is described by its bonds in the structure that was used."], "substrate": {"about": "Its own lines are of a hole on one atom near the clean slab's middle, which is only 4 Å under its outermost atoms, moved by their initial-state shifts to the mean of that element's atoms there.", "binding_energy_eV": {"Si 2p3/2": {"r²SCAN": 108.64, "HSE06": 108.69, "PBEsol": 108.4}, "O 1s": {"r²SCAN": 537.97, "HSE06": 537.95, "PBEsol": 537.94}}, "electronic_permittivity_in_the_slab's_middle_in_r²SCAN": 2.2, "change_of_the_vacuum_level_from_the_clean_face's_in_r²SCAN_eV": -0.21}, "lines": [{"line": "Hf 4f7/2", "atom": "Hf1", "which_is": "Hf in C7H11HfN, bonded to N and 5 C, and to 2 O of the surface", "atoms_like_it_with_itself": 1, "bond_lengths_ang": {"N": [2.15], "C": [2.37, 2.4, 2.45, 2.51, 2.53], "surface O": [1.98, 2.38]}, "height_over_the_clean_face's_outermost_heavy_atom_ang": 1.2, "doubt": "The atom has a moment, so its measured line is split by the hole's spin, and this is only about the mean of those parts.", "binding_energy_eV": {"r²SCAN": 20.72, "HSE06": 20.61, "PBEsol": 20.62}, "shifts": [{"from": "free HfCp(NMe2)3's Hf bonded to 3 N and 5 C", "eV": {"r²SCAN": 0.28, "HSE06": 0.22, "PBEsol": 0.45}, "initial-state_part_in_r²SCAN_eV": 0.69, "final-state_part_in_r²SCAN_eV": -0.41}], "in_r²SCAN": {"bader_charge_without_and_with_the_hole_e": [2.04, 2.1], "species'_gain_of_bader_electrons_with_the_hole": 0.26, "moment_without_and_with_the_hole_muB": [0.73, 0.98], "correction_for_the_hole's_images_already_included_eV": 2.23}}, {"line": "N 1s", "atom": "N2", "which_is": "N in C7H11HfN, bonded to 2 C and Hf", "atoms_like_it_with_itself": 1, "bond_lengths_ang": {"C": [1.46, 1.47], "Hf": [2.15]}, "hydrogen_bonds": ["accepted from O, 1.63 Å from the H"], "height_over_the_clean_face's_outermost_heavy_atom_ang": 1.6, "binding_energy_eV": {"r²SCAN": 402.94, "HSE06": 402.98, "PBEsol": 403.18}, "shifts": [{"from": "free HfCp(NMe2)3's N bonded to 2 C and Hf (the mean of 3 such atoms, at 402.88 eV in r²SCAN, which lie from 402.71 to 402.98)", "eV": {"r²SCAN": 0.07, "HSE06": 0.11, "PBEsol": 0.1}, "initial-state_part_in_r²SCAN_eV": 0.6, "final-state_part_in_r²SCAN_eV": -0.53}], "in_r²SCAN": {"bader_charge_without_and_with_the_hole_e": [-1.28, -1.2], "species'_gain_of_bader_electrons_with_the_hole": 0.18, "correction_for_the_hole's_images_already_included_eV": 2.23}}, {"line": "C 1s", "atom": "C3", "which_is": "C in C7H11HfN, bonded to 3 H and N", "atoms_like_it_with_itself": 2, "bond_lengths_ang": {"H": [1.09, 1.1, 1.1], "N": [1.47]}, "height_over_the_clean_face's_outermost_heavy_atom_ang": 2.8, "binding_energy_eV": {"r²SCAN": 290.43, "HSE06": 290.45, "PBEsol": 290.42}, "shifts": [{"from": "free HfCp(NMe2)3's C bonded to 3 H and N", "eV": {"r²SCAN": -0.32, "HSE06": -0.31, "PBEsol": -0.32}, "initial-state_part_in_r²SCAN_eV": 0.24, "final-state_part_in_r²SCAN_eV": -0.56}], "in_r²SCAN": {"bader_charge_without_and_with_the_hole_e": [0.34, -0.78], "species'_gain_of_bader_electrons_with_the_hole": 0.11, "correction_for_the_hole's_images_already_included_eV": 2.29}}, {"line": "C 1s", "atom": "C4", "which_is": "C in C7H11HfN, bonded to H, 2 C and Hf", "atoms_like_it_with_itself": 5, "bond_lengths_ang": {"H": [1.08], "C": [1.42, 1.43], "Hf": [2.4]}, "height_over_the_clean_face's_outermost_heavy_atom_ang": 3.3, "binding_energy_eV": {"r²SCAN": 289.64, "HSE06": 289.74, "PBEsol": 289.69}, "shifts": [{"from": "free HfCp(NMe2)3's C bonded to H, 2 C and Hf", "eV": {"r²SCAN": -0.29, "HSE06": -0.29, "PBEsol": -0.3}, "initial-state_part_in_r²SCAN_eV": 0.35, "final-state_part_in_r²SCAN_eV": -0.64}], "in_r²SCAN": {"bader_charge_without_and_with_the_hole_e": [-0.14, -1.29], "species'_gain_of_bader_electrons_with_the_hole": 0.14, "range_of_the_like_atoms'_initial-state_shifts_from_this_one_eV": [-0.11, 0.13], "correction_for_the_hole's_images_already_included_eV": 2.29}}, {"line": "O 1s", "atom": "O5", "which_is": "surface O bonded to H and Si, and to Hf of the species", "atoms_like_it_with_itself": 1, "bond_lengths_ang": {"H": [0.97], "Si": [1.67], "species Hf": [2.38]}, "height_over_the_clean_face's_outermost_heavy_atom_ang": 0.1, "doubt": "Its energy was slow to settle, probably as electrons drifted into a level that the hole pulls down. So every functional's value may include some or all of that transfer, and a measured line may be split, or lie higher. ", "binding_energy_eV": {"r²SCAN": 539.1, "HSE06": 539.11, "PBEsol": 538.98}, "shifts": [{"from": "the substrate's own line", "eV": {"r²SCAN": 1.13, "HSE06": 1.16, "PBEsol": 1.04}, "initial-state_part_in_r²SCAN_eV": 1.27, "final-state_part_in_r²SCAN_eV": -0.14}], "in_r²SCAN": {"bader_charge_without_and_with_the_hole_e": [-1.48, -0.99], "correction_for_the_hole's_images_already_included_eV": 2.14}}, {"line": "O 1s", "atom": "O6", "which_is": "surface O bonded to Si, and to Hf of the species", "atoms_like_it_with_itself": 1, "bond_lengths_ang": {"Si": [1.6], "species Hf": [1.98]}, "height_over_the_clean_face's_outermost_heavy_atom_ang": -0.3, "binding_energy_eV": {"r²SCAN": 536.44, "HSE06": 536.41, "PBEsol": 536.52}, "shifts": [{"from": "the substrate's own line", "eV": {"r²SCAN": -1.53, "HSE06": -1.55, "PBEsol": -1.42}, "initial-state_part_in_r²SCAN_eV": -0.86, "final-state_part_in_r²SCAN_eV": -0.67}], "in_r²SCAN": {"bader_charge_without_and_with_the_hole_e": [-1.48, -0.84], "correction_for_the_hole's_images_already_included_eV": 2.1}}], "agreement_of_the_functionals": {"shifts_whose_sign_they_agree_on": 5, "shifts_whose_sign_they_disagree_on": 0, "other_shifts_within_0.1_eV_of_zero_in_one_or_more": 1, "their_mean_span": "0.09 eV, or 15% of the shifts' mean size"}, "clean_face's_top_atoms'_binding_energies_in_r²SCAN_eV": ["O bonded to H and Si, 0.3 Å deep: 538.52", "O bonded to 2 Si, 1.3 Å deep: 538.13", "O bonded to 2 Si, 1.9 Å deep: 538.04", "O bonded to 2 Si, 2.9 Å deep: 537.98"], "structure": {"about": "In Å, with z along the outward normal. The atoms with lines are numbered, and the rest of the species and the slab's nearest atoms follow.", "cell_ang": [[12.857, 0.0, 0.0], [-2.052, 12.692, 0.0], [0.0, 0.0, 23.0]], "atoms": ["Hf1 0.00 0.00 0.00", "N2 0.20 2.10 0.41", "C3 -0.49 2.62 1.60", "C4 -0.81 -0.79 2.11", "O5 2.10 0.15 -1.11", "O6 -1.27 -0.20 -1.50", "C 0.57 -2.21 0.90", "C 1.38 -1.33 1.66", "C 0.55 -0.48 2.41", "C -0.79 -1.89 1.19", "H 0.92 -3.00 0.25", "H 2.46 -1.31 1.65", "H 0.89 0.32 3.06", "H -1.67 -0.37 2.59", "H -1.66 -2.38 0.78", "C 1.38 2.94 0.18", "H -1.40 2.06 1.79", "H 0.15 2.57 2.49", "H -0.76 3.68 1.45", "H 2.10 2.88 1.00", "H 1.90 2.67 -0.74", "H 1.08 3.99 0.08", "H 2.43 -0.76 -1.01", "Si -1.45 -0.85 -2.95", "H -0.90 2.73 -0.61", "Si 2.40 0.82 -2.60", "O 2.62 -3.34 -1.49", "O 1.05 1.63 -2.93", "O -0.92 0.22 -4.07", "O -0.58 -2.21 -3.09", "O 3.67 1.81 -2.50", "O -1.63 3.26 -1.12", "O 2.62 -0.36 -3.67", "O -2.97 -1.30 -3.28", "O -0.06 4.97 -2.48", "H 3.54 -3.38 -1.19", "Si -0.13 1.63 -4.05", "O 2.47 5.12 -3.18", "Si -1.33 3.96 -2.53", "O -4.28 0.91 -3.10"]}, "run_times": ["the ground state of a slab in VASP, in PBEsol and then r²SCAN and then HSE06, with its answer to a field (131 atoms): 2,736 s on 16 vCPUs (AMD EPYC).", "a core hole of a slab in VASP, in PBEsol and then r²SCAN and then HSE06, 6 runs (131 atoms): 1,610 to 2,850 s each on 16 vCPUs (AMD EPYC, Intel Xeon)."]}